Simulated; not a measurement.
{"formula": "Hf2ZrCu6", "space_group": "P6/mmm", "property": "orbital make-up of the electronic states", "method": {"name": "r²SCAN, with Löwdin's projections of the states", "program": "our DFT code", "known_error": "In our tests on 61 crystals, our DFT code and VASP agreed within 0.05 eV on a centre and 1 point on a share nine times in ten, but another choice of orbitals often changes a share by 10 to 60% of itself, and typically moves a centre by 0.1 eV, or by 0.3 for an early metal's d and 0.7 for a metal's p."}, "notes": ["Our DFT code projects the states on free atoms' orbitals, made orthogonal by Löwdin's method, and our own script averages over energy, so counts and shares are approximate.", "A shell's centre is the mean energy of the middle 80% of its filled states, over all its element's atoms, and its marks are the means around their 10% and 90% points. Its count includes its share of the bonds, so a formally empty shell has one too.", "Energies are from the Fermi level, and states are counted down to −12 eV, or −17 for Hf 5d and Zr 4d. A shell may have gaps between its marks, so its centre is a mean and needn't be a level. Weight in a distant band can pull a mark far out, and the centre too.", "Densities of states are of both spins, and are converged to about 5%, except beside narrow peaks and in dips. Those at the Fermi level are averaged over about 0.1 eV, so beside a steep edge they take in its tail.", "The rest of the states lies in shells that aren't named, such as most elements' outer s, or in no orbital, as between the atoms. Most metals' empty p shells aren't projected on, so their neighbours' counts and shares take in part of that weight.", "These states are calculated without spin–orbit coupling, which would split Hf 5d."], "structure": {"cell": {"a": 7.355, "c": 2.861}, "sites": [["Hf", "2c", "1/3", "2/3", 0], ["Zr", "1a", 0, 0, 0], ["Cu", "6k", 0.3347, 0, 0.5]], "relaxed_in": "r²SCAN", "starting_structure": "a calculated one from the Alexandria database"}, "values": {"filled_shells": {"Hf 5d": {"electrons_per_atom": 3.4, "centre_eV": -2.44, "lower_mark_eV": -5.2, "upper_mark_eV": -0.4}, "Zr 4d": {"electrons_per_atom": 3.4, "centre_eV": -2.19, "lower_mark_eV": -5.0, "upper_mark_eV": -0.3}, "Cu 3d": {"electrons_per_atom": 9.7, "centre_eV": -3.37, "lower_mark_eV": -4.4, "upper_mark_eV": -2.3}}, "states_at_the_fermi_level_per_eV_per_atom": 0.4, "mean_states_per_eV_per_atom_in_ranges_from_the_fermi_level": {"−1.5 to 0 eV": 0.57, "−0.3 to 0 eV": 0.44, "0 to 0.3 eV": 0.53, "0 to 1.5 eV": 0.58}, "shares_at_the_fermi_level_percent": {"Hf 5d": 44, "Zr 4d": 23, "Cu 3d": 12, "the rest": 21}, "states_at_the_fermi_level_per_eV_per_atom_of_its_element": {"Hf 5d": 0.79, "Zr 4d": 0.82, "Cu 3d": 0.072}}, "ground_state": {"method": "r²SCAN", "program": "our DFT code", "energy_above_hull_meV_per_atom": 39, "magnetic_order": "none"}, "notes_on_the_results": {"notes": ["Within 1.5 eV of the Fermi level the density of states, per eV and atom and averaged over about 0.1 eV, is highest (0.79) at −0.65 eV. Within 1.5 eV of the Fermi level it is lowest (0.37) at the upper end of that range."]}, "run_times": {"this_property": ["Our DFT code, r²SCAN single point with density of states (9 atoms, 432 k-points, 2,783-point k-mesh for the density of states): 17 s on 16 vCPUs (AMD EPYC)."]}}